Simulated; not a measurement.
{"formula": "Mg2MnAsO6", "space_group": "P1", "property": "lattice thermal conductivity", "of": {"temperature_K": 600}, "method": {"name": "the phonons' Boltzmann equation with three-phonon, four-phonon and isotope scattering but none by spins, and wave-like tunnelling between branches, on forces from r²SCAN+U", "program": "The DFT code, phono3py 4.13 and FourPhonon 1.3, with our own scripts for the force constants", "known_error": "In our test of r²SCAN near 300 K on 44 crystals that are bonded in three dimensions, it lay typically 13% above single crystals' measured values and 50% above polycrystals', and one in ten was off by a factor of 2. None of those was a metal or a magnet, or held hydrogen."}, "notes": ["The crystal is taken as perfectly ordered, and any mixing of its elements on one kind of site, as in a solid solution, would usually lower the conductivity, and greatly if their masses differ widely.", "The conductivity is a mean over directions, for the perfect lattice as it is at 0 K, whether or not that survives to this temperature.", "The force constants were fitted to the forces in 142 randomly displaced supercells, with Born charges found by perturbation theory with PBEsol+U, on the crystal as relaxed in that, with a U of 3.9 eV on Mn.", "The forces are those of the antiferromagnetic state that was calculated, at 0 K. Heat that the spins carry is left out, and so is their scattering of phonons. That scattering would lower the lattice's part, above all where the spins are disordered. In our test at 300 K, MnF₂, MnO and MnTe, and NiO and Fe₂O₃ with a U, came out at 0.7 to 1.4 times their measured conductivities, but Cr₂O₃ at 3.4 times.", "The strongest bonds set the cubic forces' share, which says little of a loosely held atom.", "The carriers' medians are weighted by the heat that each mode carries, and that of the free path needn't be the product of the other two. These medians follow whichever modes still carry the heat, so more scattering can raise them.", "Branches are counted from the lowest at each wavevector.", "The phonons' mesh has 891 wavevectors, and a listed mode's share of the heat is that of all its equivalent wavevectors together. The modes nearest Γ also stand for the longer waves that the mesh misses, so their shares, and those of the lowest frequencies, depend on the mesh.", "Tunnelling between branches is in the conductivity, and is left out of the shares of the heat and of the medians.", "An element's sites are numbered in the order in which the structure lists them.", "The heat capacity and the diffusivity too are the vibrations' alone.", "Wavevectors q are in the reciprocal axes of the conventional cell.", "The remaining notes are on the crystal's structure and ground state.", "In our tests on oxides, the gap in r²SCAN with a U missed measured ones by 0.5 eV on average, and was about as often too wide as too narrow.", "r²SCAN+U can choose the wrong magnetic order, or give one to a crystal that really has none."], "structure": {"cell": {"a": 4.936, "b": 5.054, "c": 5.236, "alpha": 62.54, "beta": 89.83, "gamma": 61.69}, "sites": [["Mg", "1a", 0, 0, 0], ["Mg", "1a", 0.4881, 0.0138, 0.4838], ["Mn", "1a", 0.2749, 0.4451, 0.8553], ["As", "1a", 0.7862, 0.4241, 0.3743], ["O", "1a", 0.0536, 0.2727, 0.1611], ["O", "1a", 0.1624, 0.2637, 0.6544], ["O", "1a", 0.424, 0.5209, 0.1594], ["O", "1a", 0.5695, 0.5253, 0.65], ["O", "1a", 0.697, 0.8619, 0.1847], ["O", "1a", 0.8845, 0.973, 0.6316]], "relaxed_in": "r²SCAN+U (U = 1.7 eV on Mn)", "starting_structure": "a calculated one from the Alexandria database"}, "values": {"conductivity_W_per_m_K": 6.0, "conductivity_by_axis_W_per_m_K": {"a": 6.5, "b": 5.9, "c": 6.6}, "principal_conductivities_W_per_m_K": [4.9, 6.5, 6.7], "isotopically_pure_conductivity_W_per_m_K": 6.0, "conductivity_in_100_nm_grains_W_per_m_K": 4.8, "conductivity_by_axis_within_one_100_nm_grain_W_per_m_K": {"a": 5.2, "b": 4.7, "c": 5.2}, "frequency_below_which_heat_is_carried_in_100_nm_grains_cm-1": {"50%": 118, "90%": 289}, "percent_of_heat_by_the_lowest_three_branches_in_100_nm_grains": 81, "lattice_thermal_diffusivity_mm2_per_s": 1.6, "isochoric_heat_capacity_MJ_per_m3_K": 3.86, "heat_carriers": {"median_free_path_nm": 18, "median_speed_km_per_s": 4.5, "median_lifetime_ps": 3.5, "percent_of_heat_capacity_that_carries_half_the_heat": 0.73}, "frequency_below_which_heat_is_carried_cm-1": {"50%": 103, "90%": 244}, "percent_of_heat_by_frequency_cm-1": {"0 to 50": 16, "50 to 100": 32, "100 to 150": 28, "150 to 200": 10, "200 to 250": 3, "250 to 300": 3, "300 to 350": 2, "over 350": 5}, "percent_of_heat_by_branch": {"1": 26, "2": 31, "3": 28, "4": 2, "5": 1, "6": 2, "7 to 30": 10}, "modes_that_carry_the_most_heat": [{"branch": 3, "at": "q = (0, 0, 1/9)", "equivalent_wavevectors": 2, "frequency_cm-1": 67, "speed_km_per_s": 8.1, "lifetime_ps": 14, "percent_of_heat": 3.1}, {"branch": 3, "at": "q = (1/11, 1/9, 0)", "equivalent_wavevectors": 2, "frequency_cm-1": 73, "speed_km_per_s": 8.5, "lifetime_ps": 11, "percent_of_heat": 2.7}, {"branch": 3, "at": "q = (1/11, 0, 0)", "equivalent_wavevectors": 2, "frequency_cm-1": 59, "speed_km_per_s": 7.9, "lifetime_ps": 13, "percent_of_heat": 2.4}, {"branch": 1, "at": "q = (1/11, 0, −1/9)", "equivalent_wavevectors": 2, "frequency_cm-1": 43, "speed_km_per_s": 4.7, "lifetime_ps": 32, "percent_of_heat": 2.2}, {"branch": 3, "at": "q = (0, 1/9, 1/9)", "equivalent_wavevectors": 2, "frequency_cm-1": 75, "speed_km_per_s": 8.2, "lifetime_ps": 7.6, "percent_of_heat": 1.7}, {"branch": 2, "at": "q = (1/11, 1/9, 1/9)", "equivalent_wavevectors": 2, "frequency_cm-1": 46, "speed_km_per_s": 4.8, "lifetime_ps": 24, "percent_of_heat": 1.7}, {"branch": 2, "at": "q = (0, 1/9, 0)", "equivalent_wavevectors": 2, "frequency_cm-1": 48, "speed_km_per_s": 4.9, "lifetime_ps": 19, "percent_of_heat": 1.4}, {"branch": 2, "at": "q = (1/11, 0, 0)", "equivalent_wavevectors": 2, "frequency_cm-1": 33, "speed_km_per_s": 4.8, "lifetime_ps": 19, "percent_of_heat": 1.3}], "heat_capacity_weighted_anharmonic_linewidth_percent_of_frequency": 3.0, "cubic_forces_at_classical_thermal_displacements_percent_of_harmonic": 19, "four_phonon_percent_of_heat_carrying_phonons_scattering": 6, "tunnelling_percent_of_conductivity": 12}, "ground_state": {"method": "r²SCAN+U", "program": "dft", "energy_above_hull_meV_per_atom": 92, "magnetic_order": "antiferromagnetic"}, "notes_on_the_results": {"notes": ["The direction of the lowest principal value lies 12° from the normal to a and c.", "The conductivity would be 6% higher without four-phonon scattering, and unchanged in the relaxation-time approximation.", "Our own correction for the longest sound waves, which phono3py's mesh samples poorly, gives 13% of the conductivity.", "The grains' walls are taken to scatter every phonon. The conductivity in grains includes 0.75 W/(m K) of tunnelling, which was calculated again with the walls' scattering added to the modes' widths. The values by axis within one grain include tunnelling.", "Tunnelling isn't calculated again for the mean values without four-phonon scattering and with one isotope of each element, but is held at 0.74 W/(m K).", "By the fitted force constants, the lowest optical mode at Γ is 212 cm⁻¹, with 41% of its kinetic energy on Mn, 32% on Mg (17% on Mg1 and 15% on Mg2), 16% on O and 12% on As; and the lowest mode of the waves that double the cell, at q = (0, 0, 1/2), is 138 cm⁻¹, with 42% of its kinetic energy on As, 34% on O and 16% on Mg (15% on Mg2). A mode can be low because its atoms are heavy, so these shares needn't show which atom is held most loosely.", "A separate calculation of its harmonic spectrum, by frozen waves, found no imaginary mode at its own wavevectors."]}, "run_times": {"this_property": ["Drawing of randomly displaced supercells: 6 s on 4 vCPUs (AMD EPYC).", "r²SCAN+U single point, 146 runs (spin-polarised): from 11 s (60 atoms, 12 k-points) to 3.1 min (100 atoms, 18 k-points) on 16 vCPUs, summing to 2.0 h.", "PBEsol+U single point, 4 runs (20 atoms, spin-polarised): from 18 s (24 k-points, light settings) to 50 s (60 k-points) on 4 vCPUs (Intel Xeon), summing to 2.3 min.", "PBEsol+U single point (20 atoms, 192 k-points, spin-polarised): 28 s on 16 vCPUs (Intel Xeon).", "PBEsol+U search for the lowest filling of the orbitals, 2 runs (20 atoms, 18 k-points, spin-polarised, light settings): 16 to 22 s each on 4 vCPUs (Intel Xeon).", "PBEsol+U relaxation (20 atoms, 60 k-points, spin-polarised, 9 steps): 11 s on 16 vCPUs (AMD EPYC).", "PBEsol+U single point with band energies, 2 runs (20 atoms, 192 k-points, spin-polarised): 25 s (bands at 189 k-points) and 36 s (bands at 39 k-points) on 16 vCPUs.", "PBEsol+U DFPT permittivity and Born charges with their ground state (20 atoms, 120 k-points, further k-points of its own for the field's response, spin-polarised): 35 s on 16 vCPUs (AMD EPYC).", "phono3py and FourPhonon, phonon Boltzmann transport with three-phonon scattering and randomly sampled four-phonon processes, after a fit of force constants to given forces (10 atoms, 891 three-phonon q-points): 16 min on 16 vCPUs (AMD EPYC).", "Together these used 37 vCPU-hours."]}}